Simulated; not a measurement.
{"formula": "Cr2MnB2", "space_group": "P4/mbm", "property": "magnetic ground state among collinear orders", "method": {"name": "r²SCAN", "program": "dft", "known_error": "On metals of V to Ni other than oxides and halides in our tests, it told rightly whether a magnet has a net moment or is an antiferromagnet in 82 of 96, made strong magnets' net moments 14% too large on average, and gave moments to 13 of 22 that have no magnetic order. Its competing phases and elements may have used any of our builds. Put on one zero, their energies agreed within 0.13 meV per atom in nine of ten, but about one magnetic run in fifty ended in another state."}, "notes": ["The moments are spins alone, and a site's is that within a sphere whose radius is about 0.4 of its atom's shortest bond.", "r²SCAN puts the magnetic metals Cr, Fe and Co too low in energy beside many of their compounds, so one that has been made can seem unstable, most of all where that element is among its competing phases.", "Plain r²SCAN's moments in the antiferromagnetic metals that we tested were about right where the measured ones are large, but 1 to 2 μB too high where those are about 2 μB or less. Plain r²SCAN also gives moments, small or large, to many metals that have no magnetic order."], "caution": "Some of these results are doubtful; see the notes after them.", "structure": {"cell": {"a": 5.533, "c": 2.934}, "sites": [["Cr", "4g", 0.1765, 0.6765, 0], ["Mn", "2b", 0, 0, 0.5], ["B", "4h", 0.3858, 0.8858, 0.5]], "relaxed_in": "r²SCAN", "starting_structure": "a calculated one from the Alexandria database"}, "values": {"magnetic_order": "antiferromagnetic", "kind_of_order_is_decided_in_this_method": true, "net_moment_μB_per_formula_unit": 0.0, "site_moments_μB": {"Cr": [0.67, -0.67, 0.0], "Mn": [2.6, -2.6]}, "list_of_orders": [{"order": "the ground state's order (spins opposed in none of the Mn–Mn pairs at 2.92 Å and half at 3.91 Å)", "energy_meV_per_magnetic_atom": -30}, {"order": "spins opposed in all of the Mn–Mn pairs at 2.92 Å and half at 3.91 Å", "energy_meV_per_magnetic_atom": -18.4}, {"order": "spins opposed in all of the Mn–Mn pairs at 2.92 Å and all at 3.91 Å", "energy_meV_per_magnetic_atom": -14.3}, {"order": "spins opposed in all of the Mn–Mn pairs at 2.92 Å and none at 3.91 Å", "energy_meV_per_magnetic_atom": -8.3}, {"order": "parallel spins", "energy_meV_per_magnetic_atom": 0}]}, "ground_state": {"method": "r²SCAN", "program": "dft", "energy_above_hull_meV_per_atom": 10}, "notes_on_the_results": {"notes": ["By their coarse meshes of k-points, the list's energies can be several meV off.", "Spins are opposed in all of the Cr–Mn pairs at 2.51 Å and in all of the Cr–Cr pairs at 2.76 Å.", "This is the lowest state found from 17 collinear starts. The list's distances and energies, per magnetic atom, are from rougher runs with fewer k-points, on the structure relaxed from parallel spins. With the two compared states relaxed and with the full k-points, this state lies 32 meV per magnetic atom below parallel spins. The list leaves out further states, from +9.4 up. The atoms that count as magnetic here are half of the Cr and all of the Mn."]}}